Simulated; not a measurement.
{"formula": "HfZrPd2", "space_group": "Pmc2_1", "property": "relaxed structure and formation energy", "method": {"name": "r²SCAN", "program": "dft", "known_error": "On alloys and other crystals with few anions or none in our tests, it missed measured formation enthalpies by 0.05 eV per atom and volumes by 1.5% on average. Its competing phases and elements may have used any of our builds. Put on one zero, their energies agreed within 0.13 meV per atom in nine of ten, but about one magnetic run in fifty ended in another state."}, "notes": ["A learned potential took the relaxation's first steps, and DFT finished it. No distortion of lower symmetry was looked for, except any that an order of spins or orbitals brings, so the crystal may be unstable against one.", "The values with spin–orbit coupling rest on a further run, with no atom moved. All the others leave it out.", "The hull is built from a list of measured and predicted phases of these elements, in the same method. Most of those were relaxed by a learned potential and then loosely by DFT, which in a few left the potential's cell as it was.", "In our tests the cohesive energies of 22 transition metals missed by 0.4 eV per atom on average, and a compound carries its elements' errors in proportion.", "The states at the Fermi level are averaged over about 0.1 eV.", "A label such as Pd1 counts that element's sites, in the structure's order.", "The formation energy is relative to hcp Hf, ω-Zr (lower in r²SCAN than its usual form) and fcc Pd (ferromagnetic in r²SCAN, unlike the real metal; the moments lower that metal by about 10 meV per Pd atom)."], "values": {"formation_energy_eV_per_atom": -0.666, "energy_above_hull_meV_per_atom": 16, "cohesive_energy_eV_per_atom": 5.73, "band_gap_eV": 0.0, "states_at_fermi_level_per_eV_per_atom": 0.73, "unenhanced_sommerfeld_coefficient_mJ_per_K2_per_mol_of_atoms": 1.71, "density_g_per_cm3": 10.69, "volume_Å3_per_atom": 18.75, "magnetic_order": "none", "formation_energy_with_spin_orbit_eV_per_atom": -0.667, "band_gap_with_spin_orbit_eV": 0.0, "states_at_fermi_level_with_spin_orbit_per_eV_per_atom": 0.71, "dimensions_of_bonding": 3, "is_polar": true, "nearest_neighbours_Å": {"Zr–Pd": 2.76, "Hf–Pd": 2.79}, "neighbours": {"Hf": "7 Pd at 2.79 to 2.86 Å, 2 Hf at 3.34 Å and 6 Zr (2 at 3.52, 2 at 3.60 and 2 at 3.61 Å)", "Zr": "7 Pd at 2.76 to 2.89 Å, 2 Zr at 3.33 Å and 6 Hf (2 at 3.52, 2 at 3.60 and 2 at 3.61 Å)", "Pd1": "3 Hf (1 at 2.79, 1 at 2.82 and 1 at 2.86 Å), 4 Zr at 2.82 Å and 4 Pd (2 at 2.84 and 2 at 3.31 Å)", "Pd2": "3 Zr (1 at 2.76, 1 at 2.85 and 1 at 2.89 Å), 4 Hf (2 at 2.81 and 2 at 2.82 Å) and 4 Pd (2 at 2.84 and 2 at 3.29 Å)"}, "lowest_mixture_of_other_formulas": [{"formula": "HfPd", "space_group": "Cmcm", "share_of_atoms": 0.5, "formation_energy_eV_per_atom": -0.684, "structure_is_from": "the Materials Project"}, {"formula": "ZrPd", "space_group": "Cmcm", "share_of_atoms": 0.5, "formation_energy_eV_per_atom": -0.68, "structure_is_from": "the Materials Project"}], "energy_above_that_mixture_meV_per_atom": 16}, "structure": {"cell": {"a": 4.419, "b": 5.401, "c": 6.285}, "sites": [["Hf", "2a", 0, 0.1038, 0], ["Zr", "2b", 0.5, 0.3974, 0.3545], ["Pd", "2a", 0, 0.4034, 0.6328], ["Pd", "2b", 0.5, 0.0895, 0.7228]], "relaxed_in": "r²SCAN", "before_relaxation": {"source": "a guess, made by putting other elements into another crystal's structure, and relaxing or resizing it with learned potentials", "space_group": "Pmc2_1", "cell": {"a": 4.48, "b": 5.357, "c": 6.267}, "sites": [["Hf", "2a", 0, 0.1082, 0], ["Zr", "2b", 0.5, 0.3929, 0.3538], ["Pd", "2a", 0, 0.4045, 0.6344], ["Pd", "2b", 0.5, 0.0921, 0.7202]]}}, "notes_on_the_results": {"notes": ["Another structure of this formula, one from OQMD in space group Amm2, lies 16 meV per atom below the crystal. That structure has a formation energy of −0.681 eV per atom and 18.8 Å³ per atom, and is listed with 4 atoms in its primitive cell. On its own mesh of k-points, that structure's gap is zero in r²SCAN.", "The relaxed crystal is itself among the listed phases, one built by analogy with a form of HfZrSi₂.", "No lower state came from starting with parallel or opposed spins."]}, "run_times": {"relaxation_and_ground_state": ["The learned potential PET-MAD, first guess at the structure, which DFT may not use (8 atoms): 11 s on 4 vCPUs (AMD EPYC).", "r²SCAN single point, 9 runs (8 atoms): from 14 s (240 k-points, light settings) to 35 s (240 k-points, spin-polarised, light settings) on 4 vCPUs (AMD EPYC), summing to 3.6 min.", "r²SCAN single point, 4 runs (16 atoms, spin-polarised, light settings): from 20 s to 25 s (both of those: 120 k-points) on 16 vCPUs (AMD EPYC), summing to 91 s.", "r²SCAN relaxation (8 atoms, 240 k-points, 7 steps): 15 s on 16 vCPUs (AMD EPYC).", "r²SCAN single point with band energies (8 atoms, 300 k-points, bands at 270 k-points): 17 s on 16 vCPUs (AMD EPYC).", "r²SCAN single point with density of states (8 atoms, 180 k-points, 1,440-point k-mesh for the density of states): 20 s on 16 vCPUs (AMD EPYC).", "r²SCAN+SOC single point with density of states (8 atoms, 180 k-points, 1,440-point k-mesh for the density of states): 41 s on 16 vCPUs (AMD EPYC).", "Together these used 64 vCPU-minutes."]}}